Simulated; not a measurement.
{"formula": "ErMnO3", "space_group": "Pnma", "property": "band gap", "method": {"name": "HSE06, without phonons or spin–orbit coupling", "program": "our DFT code", "known_error": "In our tests on 44 magnetic insulators of 3d metals, HSE06 missed the measured gap, mostly an edge of absorption, by 0.7 eV on average, and was usually too wide."}, "notes": ["The least direct gap is taken within one spin.", "HSE06's band edges were sought on its k-mesh, at points where the ground state's bands lie at or near their edges, and where its own levels pointed to a narrower gap. So a place that symmetry doesn't fix is usually taken from those bands, and is only rough.", "Real 4f levels can lie within the gap, and absorb light below it.", "HSE06 can hold up moments and open a false gap in a compound that is really a metal, as many with one d electron or a mixed valence are.", "Coordinates of k are in the reciprocal axes of the conventional cell.", "The remaining notes are on the crystal's structure and ground state.", "A real form can lie above another if it is made at high pressure or temperature. DFT can also misrank two forms, as r²SCAN puts rutile above anatase, and hcp Co above bcc.", "Er is calculated as trivalent, with its 4f electrons held in the core, so their moment and levels are left out. Its PAW file is pslibrary's, regenerated with an added f projector that was set by agreement with VASP.", "r²SCAN+U can choose the wrong magnetic order, or give one to a crystal that really has none."], "structure": {"cell": {"a": 5.8, "b": 7.338, "c": 5.226}, "sites": [["Er", "4c", 0.0853, 0.25, 0.4809], ["Mn", "4a", 0, 0, 0], ["O", "4c", 0.4568, 0.25, 0.6209], ["O", "8d", 0.1719, 0.5568, 0.699]], "relaxed_in": "r²SCAN+U (U = 1.7 eV on Mn)", "starting_structure": "a calculated one from the Materials Project"}, "values": {"band_gap_eV": 1.94, "gap_type": "indirect, but nearly direct", "valence_top_at": "near k = (0, 0, 0.17)", "conduction_bottom_at": "near k = (0.01, 0, 0.27)", "least_direct_gap_eV": 1.96, "least_direct_gap_at": "near k = (0, 0, 0.17)", "sizes_of_the_largest_moments_within_atomic_spheres_μB": {"Mn": 3.32}}, "measured": ["Measured on ErMnO3 (hexagonal, P63cm): band gap 1.6 eV (approximate value, p-type).", "Measured on ErMnO3 (hexagonal, P63cm): band gap 1.6 eV (approximate value).", "Measured on ErMnO3 (hexagonal, P63cm): ordered moment 3.5 μB (for Mn, 4.2 K).", "Measured on ErMnO3 (hexagonal YMnO3 type, P63cm): ordered moment 3.5 μB (for Mn, neutron diffraction)."], "ground_state": {"method": "r²SCAN+U", "program": "our DFT code", "energy_above_hull_meV_per_atom": 21, "band_gap_eV": 0.55, "magnetic_order_without_4f_moments": "ferromagnetic"}, "notes_on_the_results": {"notes": ["At their nearest, the two edges' k-points lie 0.12 Å⁻¹ apart.", "Both edges belong to the majority spin.", "The remaining notes are on the crystal's structure and ground state.", "The crystal lies 21 meV per atom above another structure of this formula, a measured one (COD 2200261) in space group P6_3cm.", "The gap depends on the magnetic order: on the k-points of the final runs in r²SCAN+U, an order with opposed spins at +3.9 meV per Mn has a gap about 0.8 eV wider than the given order's."]}, "run_times": {"this_property": ["Our DFT code, HSE06 single point with band energies (20 atoms, 36 k-points, bands at 7 k-points, spin-polarised): 6.2 min on 16 vCPUs (AMD EPYC)."]}}